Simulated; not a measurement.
{"step": "cyclo[CCCH2CH2CH(O)CHCH2CH2]* + O* → cyclo[CCCH2CH2CCH(O)CH2CH2]* + OH*", "face": "Ir(211)", "about": "Part of a network of reactions for the thermal atomic layer deposition of Ir on itself. The slab was cut from the crystal at rev-vdW-DF2's lattice (a = 3.859 Å), and is 8.5 Å thick, with its lowest 50% of atoms held. It has (111) terraces three atoms wide, between (100) steps. In rev-vdW-DF2's tests of this slab with Cl, CO and an adatom, a finer k-mesh than the energies' moved an energy of adsorption by up to 0.008 eV (0.4%), a wider cell (where the site was the same) by 0.009 eV (0.5%), and more held layers by 0.02 eV (1.2%), where the percentages are of those energies' mean size.", "method": "Plane-wave PAW DFT in our DFT code. rev-vdW-DF2 made the structures and vibrations, from starts that learned potentials proposed, and r²SCAN+rVV10, optB88-vdW and RPBE are single points on those structures. optB88-vdW is close kin to rev-vdW-DF2, so their agreement shows little, and RPBE has no dispersion, so it binds large fragments too weakly. A star marks what is adsorbed. Each fragment is alone in its cell on a clean face, where a film that grows is crowded and rough. Energies are electronic, with no zero-point energy unless they say so. The slab is Ir120, with its lowest 60 atoms held, in a cell of 1.82 nm² by 25 Å, with a dipole correction. Its k-mesh is 2×2 shifted for structures and 2×2 shifted for energies, which are extrapolated from a Gaussian smearing of 0.2 eV. Each energy had a search for lower electronic states. rev-vdW-DF2's also tested for a magnet, and the other methods have spin only where it found one. Wavenumbers are with the slab held still, so by the reduced mass the stretch of a bond to one of its atoms is too low, by up to about half where that atom is much the lighter. Reactants and products are each at their lowest found, and apart, from runs that aren't among those timed here. Atoms count as bonded within 1.22 times the sum of their covalent radii plus 0.1 Å, and hollows of different stacking aren't told apart.", "search": "The learned potential PET-MAD began 18 scans and 40 guesses with the bonds half made, and refined the lowest, which it also tried at 24 other places. Another learned potential climbed from 32 copies of the lowest tops. DFT tried 2 of the lowest paths, and a lower one may exist. Moves between sites and conformers are taken to be faster than the step. One calculator jumped between all these structures, which is the likely cause of any warning on its trajectory's energy.", "known_errors": ["Against 15 barriers of small molecules on Ru, Rh, Ir and NiAl, derived from measurements (three are those of functionals that match molecular beams, one of them RPBE), the mean absolute error was 0.41 eV (46% of the mean size) in rev-vdW-DF2, 0.50 (55%) in r²SCAN+rVV10, 0.35 (39%) in optB88-vdW and 0.16 (18%) in RPBE. On average rev-vdW-DF2 put the 7 from the gas 0.56 eV (77%) too low, the 5 splittings on the surface 0.29 eV (31%) too low and the 3 recombinations 0.28 eV (22%) too high. In rev-vdW-DF2, 29 differences between them of over 0.2 eV (0.87 on average) were 58% off, and 86% had the right sign. So rev-vdW-DF2 missed our pass mark (0.2 eV and 25%, with differences under 50% off and 85% right in sign). RPBE met it. Trends between faces are barely tested. No measured case had a halogen, a precursor or a large ligand, or was on Mo or a silicide.", "A random 162 steps were searched again on PET-MAD alone, about three times as hard and from another seed. In rev-vdW-DF2 its top was over 0.1 eV lower (about 14% of a typical barrier) in 24, and that much higher in 11. Only 10 of the lower ones were converged saddles that lead to the products, and those were at most 0.5 eV lower.", "As a test of the program alone, VASP made r²SCAN+rVV10 single points on the same structures for 1099 steps of smaller fragments without spin. Its barriers differed from our DFT code's by a mean 0.004 eV (0.6% of their mean size), and by at most 0.03."], "outcome": "The top is a saddle that was converged on DFT's forces, with a negative curvature along its mode. DFT relaxations from its two sides gave the structures before and after it. Those could stop at 0.05 eV/Å, so either may be a shelf and no true minimum.", "top_above_the_reactants_eV": {"r²SCAN+rVV10": 2.57, "optB88-vdW": 2.39, "RPBE": 2.47}, "reaction_energy_eV": {"rev-vdW-DF2": 0.24, "r²SCAN+rVV10": 0.16, "optB88-vdW": 0.39, "RPBE": 0.78, "range": "0.62 eV, 158% of their mean size (0.23 eV without RPBE)", "signs": "agree"}, "rates": {"about": "By transition-state theory, at kT/h over the highest in free energy of the top and the two sides, with no tunnelling, diffusion or count of equivalent paths. Where two fragments meet, a constant is per site, and is to be multiplied by both coverages. The adsorbate's atoms vibrate harmonically on a rigid slab, with imaginary modes and those under 50 cm⁻¹ raised to that, which understates the entropy of what is loosely bound.", "°C": [200, 300, 400], "forward": {"rev-vdW-DF2_zero_point_change_to_the_top_eV": -0.18, "rev-vdW-DF2_prefactor_over_the_top_at_300_°C_per_s": "9.6e+12", "log10_rate_constant_per_s": {"rev-vdW-DF2": [-10.4, -6.2, -3.3], "r²SCAN+rVV10": [-12.5, -8.0, -4.8], "optB88-vdW": [-10.6, -6.4, -3.5], "RPBE": [-11.5, -7.2, -4.1], "range": [2.1, 1.8, 1.5], "range_without_RPBE": [2.1, 1.8, 1.5]}}, "backward": {"rev-vdW-DF2_zero_point_change_to_the_top_eV": -0.08, "rev-vdW-DF2_prefactor_over_the_top_at_300_°C_per_s": "1.0e+13", "log10_rate_constant_per_s": {"rev-vdW-DF2": [-8.8, -4.9, -2.2], "r²SCAN+rVV10": [-11.8, -7.5, -4.4], "optB88-vdW": [-7.4, -3.8, -1.3], "RPBE": [-4.1, -1.1, 1.0], "range": [7.7, 6.4, 5.4], "range_without_RPBE": [4.4, 3.7, 3.1]}}}, "in_rev-vdW-DF2": {"apart": {"cyclo[CCCH2CH2CH(O)CHCH2CH2]*": "O to 1 Ir; C to 1 Ir; C to 2 Ir (×2)", "O*": "O to 2 Ir", "OH*": "O to 2 Ir", "cyclo[CCCH2CH2CCH(O)CH2CH2]*": "O to 1 Ir; C to 2 Ir (×3)"}, "along_the_path": {"before": {"eV_against_the_top_on_the_structures_mesh": -1.17, "parting_C4–H5_Å": 1.1, "forming_H5–O20_Å": 2.59, "bonded": "O to 1 Ir; C to 1 Ir; C to 2 Ir (×2); O to 3 Ir"}, "top": {"eV_against_the_top_on_the_structures_mesh": 0.0, "parting_C4–H5_Å": 1.47, "forming_H5–O20_Å": 1.19, "bonded": "O to 1 Ir; C to 1 Ir; C to 2 Ir (×2); O to 2 Ir"}, "after": {"eV_against_the_top_on_the_structures_mesh": -0.31, "parting_C4–H5_Å": 2.24, "forming_H5–O20_Å": 0.99, "bonded": "O to 1 Ir; C to 1 Ir; C to 2 Ir (×2); O to 2 Ir"}}, "at_the_top": {"bonds_to_the_slab_Å": {"O1–Ir(s)": [1.93], "C4–Ir(s)": [2.03], "C12–Ir(s)": [1.96, 2.3], "C13–Ir(s)": [2.12, 2.13], "O20–Ir(s)": [2.08, 2.1]}, "own_bonds_Å": {"O1–C2": 1.42, "C2–C4": 1.51, "C4–C6": 1.52, "C6–C9": 1.56, "C9–C12": 1.51, "C12–C13": 1.42, "C13–C14": 1.51, "C2–C17": 1.57, "C14–C17": 1.56, "H5–O20": 1.19}, "bader_charge_e": -1.2, "bader_charges_e": {"O1": -0.91, "C2": 0.5, "C4": -0.26, "C6": 0.04, "C9": 0.05, "C12": -0.22, "C13": -0.21, "C14": 0.05, "C17": 0.04, "O20": -0.84}, "work_function_eV": {"clean": 5.53, "with_it": 4.87}, "d_band_centre_of_the_bonded_atoms_when_clean_eV": -2.09, "largest_move_of_a_slab_atom_Å": 0.18, "wavenumbers_cm-1": "1371i 95 114 148 190 203 249 277 280 304 318 350 383 420 480 482 492 558 577 628 688 715 755 815 823 851 896 920 947 948 1002 1021 1035 1072 1110 1123 1137 1170 1178 1223 1237 1251 1270 1285 1291 1303 1328 1403 1410 1416 1450 2836 2894 2912 2922 2952 2957 2962 2993 3006"}}, "notes": ["Whatever has over nine atoms other than H is in a wider cell than the rest. Each energy is taken against its own cell's clean slab."], "run_times": ["a search for a fragment's poses with the learned potential PET-MAD (139 atoms): 1,044 s on 16 vCPUs (Intel Xeon).", "a search for a step's saddles with the learned potential PET-MAD (140 atoms): 3,299 s on 16 vCPUs (Intel Xeon).", "rev-vdW-DF2 search for a saddle and its ends in our DFT code, with the learned potential PET-MAD choosing the steps (140 atoms): 10,293 s on 16 vCPUs (AMD EPYC).", "rev-vdW-DF2 relaxation of a slab in our DFT code (120 atoms): 117 s on 16 vCPUs (AMD EPYC).", "rev-vdW-DF2 single point on a slab in our DFT code, with a search for lower electronic states, 3 runs (120 to 140 atoms): 74 to 692 s each on 16 vCPUs (AMD EPYC, Intel Xeon).", "r²SCAN+rVV10 single point on a slab in our DFT code, with a search for lower electronic states, 2 runs (120 to 140 atoms): 269 to 294 s each on 16 vCPUs (AMD EPYC).", "optB88-vdW single point on a slab in our DFT code, with a search for lower electronic states, 2 runs (120 to 140 atoms): 106 to 108 s each on 16 vCPUs (AMD EPYC).", "RPBE single point on a slab in our DFT code, with a search for lower electronic states, 2 runs (120 to 140 atoms): 81 to 269 s each on 16 vCPUs (AMD EPYC, Intel Xeon).", "searches for saddles and their ends with a learned potential, and not DFT (140 atoms): 19 s on one shared H100.", "rev-vdW-DF2 force constants of an adsorbate by finite differences in our DFT code, 4 runs (140 atoms): 1,508 to 4,278 s each on 16 vCPUs (AMD EPYC, Intel Xeon)."]}